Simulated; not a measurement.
{"material": "amorphous Ge₂₀Sb₁₅Te₃₇Se₂₈", "nominal_atomic_percent": {"Ge": 20.0, "Sb": 15.0, "Se": 28.0, "Te": 37.0}, "how_its_cells_were_made": "A learned potential (a NEP) cooled 6 melts of about 100 atoms (starting temperature 1200 K) at 0.7 K/ps, under 0.3 GPa, and another, PET-MAD, annealed them. VASP, in r²SCAN+rVV10 without spin, then relaxed each glass's atoms and volume at 0 K. The melts were cooled under a load, which was chosen to bring six trial glasses near their measured densities. So fast a quench leaves more disorder than a real glass has, and the composition may really crystallise or unmix.", "cell": "Number 2 of 6. One cell's values scatter about the glass's.", "atoms_in_the_cell": {"Ge": 20, "Sb": 16, "Se": 28, "Te": 37}, "structure": {"method": "A learned potential's quench, last relaxed in r²SCAN+rVV10 by our DFT code.", "cubic_cell_side_angstrom": 14.872, "positions_angstrom": {"Ge": [[6.13, 14.33, 5.77], [6.37, 3.46, 1.92], [10.3, 9.02, 3.61], [2.39, 12.98, 2.16], [7.21, 9.68, 13.09], [1.78, 1.87, 10.03], [12.82, 6.53, 4.57], [14.43, 4.66, 1.91], [1.63, 10.4, 7.22], [9.78, 5.41, 13.11], [8.81, 2.29, 0.26], [13.78, 1.37, 4.1], [12.87, 12.53, 5.02], [0.48, 11.31, 13.82], [4.13, 5.99, 11.07], [11.69, 14.51, 1.69], [3.47, 9.47, 12.24], [4.56, 3.92, 6.78], [13.33, 13.56, 13.33], [5.76, 14.84, 2.62]], "Sb": [[9.63, 9.35, 9.85], [5.56, 5.64, 13.31], [9.23, 12.73, 4.74], [1.95, 1.66, 13.86], [8.18, 0.39, 8.31], [1.64, 5.87, 14.17], [3.59, 9.21, 3.36], [12.76, 10.23, 6.82], [1.39, 2.42, 6.35], [13.2, 5.82, 8.14], [6.6, 7.29, 4.98], [3.12, 4.9, 3.68], [11.86, 7.89, 13.64], [6.51, 11.39, 1.88], [13.17, 0.46, 9.44], [7.86, 5.42, 8.36]], "Se": [[1.07, 9.36, 12.56], [13.62, 2.44, 6.23], [3.47, 1.61, 11.7], [6.47, 2.38, 14.63], [4.26, 13.88, 4.43], [1.81, 5.56, 11.47], [11.94, 12.35, 2.69], [9.18, 6.98, 3.71], [8.74, 3.59, 2.25], [11.56, 6.16, 11.7], [14.1, 4.81, 14.42], [0.63, 11.46, 1.27], [11.58, 1.44, 3.19], [13.61, 0.07, 0.37], [5.73, 0.94, 7.61], [14.68, 11.79, 7.85], [12.97, 11.23, 13.58], [14.59, 1.72, 11.23], [10.11, 3.06, 13.3], [10.27, 6.52, 0.28], [0.76, 13.43, 12.67], [12.37, 4.72, 3.08], [7.83, 0.37, 4.38], [5.57, 9.94, 4.77], [5.01, 2.23, 3.37], [3.08, 3.8, 0.09], [3.94, 10.99, 1.38], [9.99, 10.15, 5.65]], "Te": [[13.49, 8.42, 9.33], [1.36, 8.34, 8.91], [1.66, 4.08, 8.6], [4.42, 8.06, 14.27], [3.78, 6.51, 5.96], [4.53, 8.37, 10.05], [7.47, 8.83, 1.08], [11.05, 11.57, 8.72], [7.12, 8.09, 7.69], [1.18, 6.66, 2.54], [6.87, 12.23, 14.08], [1.35, 10.43, 4.61], [11.65, 0.0, 11.85], [3.62, 14.68, 0.31], [12.84, 8.68, 3.13], [9.7, 10.44, 1.47], [11.0, 6.4, 6.41], [9.17, 13.1, 11.2], [0.17, 14.0, 4.5], [7.32, 10.94, 10.41], [3.87, 11.56, 7.88], [0.74, 2.41, 2.52], [9.69, 2.78, 7.48], [10.0, 9.9, 12.66], [7.55, 0.43, 11.05], [4.19, 11.99, 12.17], [9.36, 14.59, 0.47], [7.33, 12.24, 6.77], [7.16, 4.33, 5.83], [11.18, 14.16, 6.25], [5.39, 5.89, 2.21], [1.8, 0.18, 8.05], [2.38, 12.37, 10.06], [5.4, 4.23, 9.42], [11.49, 2.74, 9.54], [0.08, 6.42, 6.01], [7.79, 6.57, 11.83]]}}, "density": {"method": "The volume that VASP's r²SCAN+rVV10 gave after the learned potential's quench.", "known_error": "It was about 4% under the measured density in 32 chalcogenide glasses and films.", "g_per_cm3": 5.22}, "thermal_conductivity": {"method": "Calculated by the harmonic theory of Allen and Feldman, in r²SCAN+rVV10 without spin, by our plane-wave PAW DFT code. That relaxed the cell's atoms again at its volume, to 0.003 eV/Å, and found its force constants by perturbation theory, at 300 eV and Γ. They were interpolated to 4×4×4 wavevectors, with the long-ranged forces of the Born charges. A mode's diffusivity sums its couplings to the others by the heat flux, and we gave that sum's delta function a Gaussian's standard deviation of 0.32 meV, which is four spacings of the lower half of the modes. The modes have Bose–Einstein statistics, and the structure is frozen at every temperature. Anharmonicity, the long free paths of sound waves, any electrons' heat and a film's interfaces are left out.", "known_error": "It usually reads low, and it failed its check on changes. For about 35 chalcogenide glasses and films at room temperature, it gave a median of about 0.75 of the measured value, and 0.6 to 1.15 for eight in ten. Most bulk selenides read about 0.7, as did Ge₂Sb₂Te₅, the best-measured film, while one laboratory's films and two Te-rich glasses mostly read high. It followed the changes among bulk Ge–Ga–Se glasses, but among like tellurides it did worse than assuming none. Other temperatures are unchecked, and many such glasses soften or crystallise below 600 K.", "at_300_k_w_per_m_k": 0.134, "along_x_y_and_z_at_300_k_w_per_m_k": [0.138, 0.122, 0.142], "by_temperature_w_per_m_k": {"100 K": 0.125, "150 K": 0.13, "200 K": 0.133, "250 K": 0.134, "300 K": 0.134, "400 K": 0.135, "500 K": 0.135, "600 K": 0.135}}, "dielectric_response": {"method": "Perturbation theory in r²SCAN+rVV10 by our DFT code, on one shifted k-point, with the ions' part from the harmonic modes at Γ. One soft mode can dominate that part in a cell.", "known_error": "These weren't checked against measurements, and defect levels in a quenched cell's gap can inflate them. In 99 chalcogenide cells the electronic constant was a median 6% above that of a method in VASP, and the static one 9%. In this cell, the program warned that the k-points may be too few for this response.", "electronic_dielectric_constant": 12.4, "static_dielectric_constant": 24.3, "mean_born_charges_e": {"Ge": 2.49, "Sb": 2.62, "Se": -1.92, "Te": -1.02}}, "run_times": ["r²SCAN+rVV10 relaxation, perturbation theory with a field and Allen–Feldman sums in our DFT code (101 atoms): 3,002 s on 16 vCPUs (AMD EPYC)."]}